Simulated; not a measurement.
{"material": "amorphous SiO₂/largely crystalline HfO₂ with an oxide layer of 50% Ce and 50% Dy", "family": "dipole layers between amorphous silica and largely crystalline hafnia", "design": {"dopant": "Ce", "codopant": "Dy", "share": 50}, "added_cations_1e14_per_cm2": {"Ce": 3.63, "Dy": 3.63}, "method": "Learned potentials made this structure. NEP89 quenched the two films, and PET-MAD relaxed them, and then, with every mass set to 25 u, melted the middle of the stack at 5000 K, held it at 3200 K for 4.5 ps, cooled it to 1400 K in 9 ps and then to 100 K, and relaxed it. r²SCAN in our DFT code at 500 eV (PAW, Γ point, dipole correction) then relaxed it for up to 12 steps, towards 0.12 eV/Å. Atoms tagged 0 stayed where the potentials put them, and those tagged 2 moved as one body. The undoped stacks' and crystalline oxides' values were calculated beforehand in our DFT code, with the same PAW files. A threshold shift is the vacuum step of a blank, which is the same stack with a layer of HfO₂, less this stack's. The learned potential is poor for open 4f shells, so it melted Y in place of Dy, and only the DFT relaxation tells the two apart. There Dy is trivalent, with its 4f electrons held in the core, so their levels are left out of the gap.", "check_against_measurements": "This method missed its check: for six elements, differences between mean shifts were 0.32 V off, where 0.25 was allowed and predicting no change gives 0.44. That supports a large change's direction, and not its size. The other quantities are unchecked. No measured shift was compared for Ce. Measured with Dy alone, in other stacks: about −0.25 V from a 1 nm cap, of which an unknown share reached the interface (Van Elshocht et al., Journal of Vacuum Science and Technology B 27, 209, 2009).", "limits": "There is no silicon channel, gate metal or fixed charge, and the layer was put at the interface by hand. The potentials have no explicit long-range electrostatics. PET-MAD's energies favour large dipoles more than r²SCAN's do, so it probably exaggerates differences between layers. The slab's free faces can set its gap. The melt's height is fixed by an assumed volume for each oxide, which the added thickness mostly repeats.", "note": "This is one small glass. Its step scatters from glass to glass by 0.6 to 1.2 V, depending on the layer, so only the mean of many is a prediction. A state's shares are as our DFT code divides it among the atoms, and another division would give other shares.", "caution": "Some of these results are doubtful; see the notes after them.", "zero_of_the_shifts": "The blank only adds HfO₂ to HfO₂, which should shift nothing, yet its vacuum step lies 0.26 ± 0.05 V from that of the stack with no layer, for an unknown cause. So the zero of these shifts is unsure by about that much, and those from the blank were mostly more negative than the measured ones.", "threshold_shift_of_all_cells_V": {"mean": -0.493, "standard_error": 0.064, "cells": 121, "mean_from_the_stack_with_no_layer": -0.224}, "r2SCAN": {"vacuum_step_hafnia_less_silica_eV": -1.572, "slab_gap_eV": 0.991, "highest_filled_state_shares": {"O": 0.94, "Si": 0.03, "Hf": 0.01, "Dy": 0.01, "Ce": 0.02}, "lowest_empty_state_shares": {"O": 0.03, "Si": 0.0, "Hf": 0.0, "Dy": 0.0, "Ce": 0.97}, "threshold_shift_V": -0.286, "largest_force_left_eV_per_angstrom": 0.11, "dopants": {"Ce": {"effective_coordination_number": 4.67, "oxygen_bond_angstrom": 2.211, "share_of_its_oxygens_on_Si": 0.35, "share_of_its_oxygens_on_Hf": 0.65}, "Dy": {"effective_coordination_number": 5.66, "oxygen_bond_angstrom": 2.286, "share_of_its_oxygens_on_Si": 0.4, "share_of_its_oxygens_on_Hf": 0.65}}, "Si_O_Si_bridges": 41, "oxygens_on_one_Si": 14, "O_O_bonds": 0}, "structure_from_the_learned_potentials": {"cell_angstrom": [10.5, 10.5, 29.0], "elements": "O O Si O Si O O O O O Si Si O O O O O O O Si O O Si O O O O O Si O O O O Si O Si O Si O O Si O O O Si O O O Si O Si Si Si Si Si O O O O O O O O O Si Si Si Si O Si O Si Hf O O O Hf Hf O O O O O O Hf Hf O O O O O O O O O O O O O O O Hf Hf O O Hf Hf O O Hf Hf O O O Hf O O Hf Hf Hf O Hf O O O O O Hf O O Hf Hf O Hf O O O O Hf Hf O O Hf Hf O O O Dy O Dy Ce O O Ce O Ce O O O O O O Ce O Dy Dy", "tags": "0001001101111000001110110011010100000101011001001011111111001111100000001122122121212221211112212222221121111222212211221121211222112111121211121111111111111111111111", "positions_angstrom": [[3.497, 2.172, 6.128], [4.709, 10.22, 8.455], [0.591, 2.062, 8.49], [7.435, 2.583, 9.063], [2.102, 1.363, 6.138], [1.678, 7.81, 5.03], [0.722, 1.727, 10.087], [2.942, 3.34, 11.172], [9.574, 1.588, 8.146], [8.771, 0.826, 10.445], [6.04, 3.357, 9.074], [0.319, 3.02, 13.2], [5.486, 3.34, 10.599], [1.025, 2.388, 5.473], [9.637, 4.157, 6.221], [4.038, 8.484, 5.682], [7.383, 0.137, 8.097], [5.687, 0.768, 6.288], [4.469, 8.629, 10.438], [6.048, 7.505, 13.678], [0.118, 5.833, 9.831], [10.448, 8.305, 8.763], [4.857, 10.172, 10.099], [8.4, 5.28, 15.818], [1.365, 6.654, 7.411], [8.922, 6.267, 7.842], [8.775, 7.647, 10.396], [2.244, 7.724, 9.705], [2.509, 8.99, 5.788], [9.916, 8.571, 17.692], [2.26, 10.498, 5.263], [4.105, 0.933, 10.815], [4.19, 7.248, 8.059], [8.236, 1.189, 8.965], [9.948, 6.637, 5.495], [6.011, 10.142, 7.429], [7.526, 5.428, 5.801], [3.846, 7.352, 9.66], [5.747, 3.474, 6.203], [5.354, 0.482, 14.938], [4.978, 2.168, 6.743], [0.018, 4.232, 12.128], [1.813, 2.879, 13.71], [4.911, 2.234, 8.386], [9.001, 5.64, 6.35], [5.926, 8.934, 12.886], [5.216, 6.1, 6.163], [1.629, 1.094, 7.687], [10.269, 0.826, 11.108], [0.963, 3.523, 7.85], [3.076, 7.048, 13.836], [9.625, 6.938, 9.18], [5.897, 1.715, 13.956], [4.282, 2.489, 11.365], [9.539, 8.496, 11.632], [3.873, 5.933, 10.374], [4.644, 6.695, 13.511], [9.917, 3.666, 14.458], [6.573, 4.87, 8.256], [2.074, 9.091, 7.341], [6.922, 0.939, 12.967], [6.379, 10.273, 10.672], [0.108, 9.729, 11.251], [4.7, 2.38, 12.999], [6.922, 10.002, 12.187], [6.244, 4.941, 6.649], [4.938, 7.596, 6.691], [1.471, 7.997, 8.336], [6.199, 8.6, 6.963], [1.042, 6.544, 5.812], [1.518, 5.007, 5.528], [0.704, 3.779, 6.248], [9.554, 3.978, 19.882], [1.296, 8.27, 19.295], [6.321, 6.459, 22.155], [9.821, 3.936, 21.965], [6.403, 6.336, 19.81], [8.071, 5.344, 22.447], [8.067, 9.223, 23.9], [8.023, 10.393, 20.258], [6.321, 3.935, 21.963], [6.125, 2.984, 18.218], [2.821, 6.458, 22.156], [5.074, 7.811, 19.734], [4.57, 5.345, 22.447], [1.069, 0.096, 22.432], [8.074, 6.784, 23.967], [8.309, 2.519, 20.176], [9.82, 1.216, 22.147], [2.484, 0.281, 18.198], [6.294, 0.362, 18.178], [8.396, 9.07, 15.74], [4.87, 5.059, 20.259], [4.568, 9.224, 23.904], [4.571, 6.783, 23.97], [3.19, 1.893, 15.927], [6.318, 9.187, 21.951], [4.569, 3.97, 23.916], [9.821, 6.462, 22.145], [4.568, 1.528, 23.961], [9.821, 9.19, 21.949], [6.321, 7.934, 23.537], [6.723, 4.066, 16.51], [2.789, 6.522, 15.372], [2.821, 9.185, 21.95], [9.828, 10.407, 16.476], [7.919, 1.551, 18.506], [0.971, 0.008, 20.393], [8.118, 5.315, 20.322], [1.07, 5.344, 22.445], [9.821, 7.932, 23.532], [1.071, 3.97, 23.918], [1.07, 1.528, 23.963], [0.25, 1.782, 16.362], [2.821, 7.933, 23.538], [2.82, 1.211, 22.145], [0.438, 3.248, 18.539], [1.968, 2.042, 17.476], [9.821, 2.678, 23.545], [6.32, 2.677, 23.543], [3.106, 3.239, 18.832], [2.65, 9.636, 19.787], [8.069, 3.97, 23.919], [3.572, 8.883, 16.556], [2.819, 3.934, 21.962], [4.988, 4.847, 16.042], [6.425, 8.508, 17.624], [4.569, 0.095, 22.431], [1.066, 6.783, 23.967], [6.32, 1.211, 22.149], [9.856, 9.274, 19.7], [6.612, 9.958, 16.219], [8.07, 1.528, 23.965], [1.861, 4.915, 18.622], [4.574, 0.04, 20.292], [2.967, 6.423, 18.087], [1.005, 9.553, 15.749], [1.069, 9.223, 23.903], [10.138, 3.925, 16.496], [8.07, 0.098, 22.432], [8.021, 0.95, 16.426], [6.094, 7.95, 15.265], [6.293, 9.412, 19.62], [2.82, 2.677, 23.541], [8.551, 3.432, 17.683], [1.767, 4.052, 16.579], [10.14, 7.377, 12.609], [9.145, 5.647, 13.361], [6.512, 2.872, 14.891], [3.18, 4.02, 14.899], [2.996, 10.254, 15.129], [2.854, 8.645, 13.697], [10.302, 1.592, 12.546], [4.934, 2.909, 19.937], [7.97, 7.899, 19.543], [1.832, 5.191, 10.978], [6.603, 5.845, 17.874], [7.257, 6.55, 13.276], [0.108, 5.777, 17.478], [2.258, 5.943, 12.969], [0.845, 5.154, 20.307], [9.658, 0.394, 18.439], [8.295, 7.223, 17.097], [8.372, 9.365, 12.347], [1.494, 7.725, 17.054], [4.706, 6.937, 16.81]]}, "structure_after_r2SCAN": {"cell_angstrom": [10.5, 10.5, 29.0], "elements": "O O Si O Si O O O O O Si Si O O O O O O O Si O O Si O O O O O Si O O O O Si O Si O Si O O Si O O O Si O O O Si O Si Si Si Si Si O O O O O O O O O Si Si Si Si O Si O Si Hf O O O Hf Hf O O O O O O Hf Hf O O O O O O O O O O O O O O O Hf Hf O O Hf Hf O O Hf Hf O O O Hf O O Hf Hf Hf O Hf O O O O O Hf O O Hf Hf O Hf O O O O Hf Hf O O Hf Hf O O O Dy O Dy Ce O O Ce O Ce O O O O O O Ce O Dy Dy", "tags": "0001001101111000001110110011010100000101011001001011111111001111100000001122122121212221211112212222221121111222212211221121211222112111121211121111111111111111111111", "positions_angstrom": [[3.497, 2.172, 6.128], [4.709, 10.22, 8.455], [0.591, 2.062, 8.49], [7.441, 2.583, 9.087], [2.102, 1.363, 6.138], [1.678, 7.81, 5.03], [0.712, 1.669, 10.078], [2.896, 3.226, 10.904], [9.574, 1.588, 8.146], [8.757, 0.764, 10.424], [6.048, 3.358, 9.058], [0.206, 3.028, 13.0], [5.487, 3.334, 10.581], [1.025, 2.388, 5.473], [9.637, 4.157, 6.221], [4.038, 8.484, 5.682], [7.383, 0.137, 8.097], [5.687, 0.768, 6.288], [4.468, 8.585, 10.429], [5.928, 7.515, 13.494], [0.086, 5.859, 9.807], [10.448, 8.305, 8.763], [4.859, 10.118, 10.078], [8.229, 5.315, 15.539], [1.365, 6.654, 7.411], [8.922, 6.267, 7.842], [8.764, 7.639, 10.415], [2.24, 7.705, 9.7], [2.509, 8.99, 5.788], [9.767, 8.608, 17.406], [2.26, 10.498, 5.263], [4.124, 0.866, 10.824], [4.19, 7.248, 8.059], [8.236, 1.189, 8.965], [9.948, 6.637, 5.495], [6.011, 10.142, 7.429], [7.526, 5.428, 5.801], [3.836, 7.316, 9.652], [5.747, 3.474, 6.203], [5.205, 0.537, 14.747], [4.978, 2.168, 6.743], [-0.13, 4.174, 11.881], [1.726, 2.948, 13.426], [4.911, 2.234, 8.386], [9.001, 5.64, 6.35], [5.858, 9.009, 12.818], [5.216, 6.1, 6.163], [1.629, 1.094, 7.687], [10.247, 0.768, 11.078], [0.963, 3.523, 7.85], [2.942, 7.056, 13.622], [9.602, 6.96, 9.169], [5.791, 1.764, 13.8], [4.249, 2.46, 11.247], [9.495, 8.488, 11.663], [3.854, 5.88, 10.322], [4.509, 6.756, 13.278], [9.801, 3.698, 14.228], [6.573, 4.87, 8.256], [2.074, 9.091, 7.341], [6.841, 1.001, 12.83], [6.4, 10.225, 10.579], [0.102, 9.679, 11.27], [4.576, 2.431, 12.894], [6.892, 10.035, 12.112], [6.244, 4.941, 6.649], [4.938, 7.596, 6.691], [1.471, 7.997, 8.336], [6.199, 8.6, 6.963], [1.042, 6.544, 5.812], [1.518, 5.007, 5.528], [0.704, 3.779, 6.248], [9.4, 3.949, 19.63], [1.158, 8.31, 18.971], [6.162, 6.426, 21.882], [9.662, 3.903, 21.692], [6.295, 6.351, 19.554], [7.911, 5.31, 22.174], [7.907, 9.19, 23.628], [7.876, 10.371, 19.971], [6.161, 3.901, 21.69], [5.948, 3.016, 17.977], [2.661, 6.425, 21.884], [4.932, 7.787, 19.417], [4.411, 5.311, 22.174], [0.91, 0.063, 22.16], [7.914, 6.751, 23.694], [8.152, 2.492, 19.914], [9.66, 1.182, 21.874], [2.337, 0.357, 17.977], [6.115, 0.392, 17.937], [8.238, 9.08, 15.476], [4.728, 5.039, 19.973], [4.408, 9.19, 23.632], [4.411, 6.75, 23.697], [3.005, 1.918, 15.65], [6.158, 9.154, 21.678], [4.409, 3.937, 23.643], [9.661, 6.428, 21.872], [4.409, 1.495, 23.689], [9.661, 9.157, 21.676], [6.162, 7.9, 23.264], [6.57, 4.14, 16.283], [2.679, 6.584, 15.175], [2.661, 9.151, 21.678], [9.676, 10.442, 16.193], [7.763, 1.551, 18.237], [0.803, -0.003, 20.125], [7.966, 5.274, 20.054], [0.91, 5.311, 22.173], [9.661, 7.898, 23.259], [0.912, 3.937, 23.645], [0.91, 1.494, 23.691], [0.067, 1.822, 16.092], [2.661, 7.9, 23.265], [2.66, 1.178, 21.872], [0.275, 3.286, 18.247], [1.791, 2.07, 17.191], [9.661, 2.644, 23.272], [6.16, 2.643, 23.27], [2.943, 3.292, 18.541], [2.494, 9.651, 19.518], [7.909, 3.936, 23.646], [3.457, 8.954, 16.281], [2.659, 3.901, 21.689], [4.823, 4.889, 15.828], [6.313, 8.533, 17.395], [4.409, 0.062, 22.158], [0.906, 6.75, 23.694], [6.16, 1.178, 21.876], [9.719, 9.3, 19.416], [6.448, 9.958, 15.987], [7.91, 1.495, 23.692], [1.674, 4.968, 18.334], [4.422, 0.013, 20.026], [2.789, 6.472, 17.847], [0.884, 9.647, 15.493], [0.909, 9.189, 23.631], [9.968, 3.96, 16.243], [7.91, 0.064, 22.159], [7.847, 0.952, 16.173], [5.983, 7.887, 15.093], [6.136, 9.418, 19.362], [2.66, 2.644, 23.268], [8.379, 3.448, 17.423], [1.6, 4.099, 16.309], [10.024, 7.384, 12.706], [8.958, 5.587, 13.1], [6.435, 2.919, 14.701], [3.023, 4.13, 14.652], [2.869, 10.31, 14.793], [2.652, 8.629, 13.429], [10.206, 1.542, 12.508], [4.733, 2.937, 19.646], [7.82, 7.862, 19.287], [1.806, 5.077, 10.821], [6.48, 5.869, 17.618], [7.104, 6.562, 13.007], [-0.058, 5.848, 17.17], [2.18, 5.841, 12.844], [0.676, 5.15, 20.034], [9.52, 0.433, 18.163], [8.164, 7.254, 16.813], [8.333, 9.4, 12.337], [1.358, 7.791, 16.749], [4.555, 6.981, 16.643]]}, "notes_on_the_results": {"known_limit": "Where our DFT code holds a lanthanide's 4f shell in the core, it uses pslibrary's PAW files with an added f projector. That projector was set by agreement with VASP, so a repeat in VASP isn't wholly independent. "}, "run_times": ["melt and quench of 2 cells with the learned potential PET-MAD, 64 runs (166 atoms): 2,069 to 6,482 s each on 4 vCPUs (AMD EPYC, Intel Xeon).", "r²SCAN relaxation in our DFT code, 128 runs (166 atoms): 449 to 12,205 s each on 16 vCPUs (AMD EPYC, Intel Xeon).", "HSE06 single point in our DFT code, 3 runs (166 atoms): 586 to 864 s each on 16 vCPUs (AMD EPYC, Intel Xeon)."]}